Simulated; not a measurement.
{"formula": "CuAlS2", "space_group": "P-4m2", "property": "shifts of the vibrations at Γ with pressure", "method": {"name": "harmonic modes at Γ, from force constants by perturbation theory in r²SCAN, in cells with 2% less and more volume, with the shape and atoms relaxed", "program": "The DFT code, with our own scripts for the modes and their slopes", "known_error": "In our tests on 14 insulators without moments, half of 62 measured slopes, all under 10 cm⁻¹ per GPa, were met within 0.4, and nine in ten within 1.1."}, "notes": ["A Grüneisen parameter is −d ln ν/d ln V, and a slope is that times the frequency over the bulk modulus, both at zero pressure and 0 K.", "In our tests, two codes' Grüneisen parameters differed by up to 0.15 for lines above 170 cm⁻¹, and mostly by up to 0.4 for those from 90 to 150, and none under 90 was compared. For a line near 90 cm⁻¹ that pressure softens fast, they were −5.9 and −4.4.", "Polar modes are taken at their transverse frequencies.", "The remaining notes are on the crystal's structure and ground state.", "r²SCAN puts Cu's and Ag's filled d levels too high, so such a compound's gap is typically 0.6 to 1.1 eV too narrow, and can close."], "values": {"highest_mode_slope_cm-1_per_GPa": 5.0, "highest_mode_gruneisen_parameter": 0.99, "least_gruneisen_parameter_of_modes_from_50_cm-1": -0.4, "modes": [{"frequency_cm-1": 104, "symmetry": "E", "allowed_in": "Raman and infrared", "gruneisen_parameter": -0.4, "slope_cm-1_per_GPa": -0.4, "kinetic_energy_and_motion": "Cu 41%, S 30%, Al 29%"}, {"frequency_cm-1": 178, "symmetry": "B2", "allowed_in": "Raman and infrared", "gruneisen_parameter": 2.7, "slope_cm-1_per_GPa": 5.4, "kinetic_energy_and_motion": "Cu 59%, S 29%; stretches Cu–S"}, {"frequency_cm-1": 262, "symmetry": "E", "allowed_in": "Raman and infrared", "gruneisen_parameter": 2.18, "slope_cm-1_per_GPa": 6.4, "kinetic_energy_and_motion": "S 79%, Cu 18%; stretches Cu–S"}, {"frequency_cm-1": 342, "symmetry": "A1", "allowed_in": "Raman", "gruneisen_parameter": 1.35, "slope_cm-1_per_GPa": 5.1, "kinetic_energy_and_motion": "S 100%"}, {"frequency_cm-1": 420, "symmetry": "E", "allowed_in": "Raman and infrared", "gruneisen_parameter": 1.53, "slope_cm-1_per_GPa": 7.2, "kinetic_energy_and_motion": "Al 50%, S 50%; stretches Al–S"}, {"frequency_cm-1": 457, "symmetry": "B2", "allowed_in": "Raman and infrared", "gruneisen_parameter": 0.99, "slope_cm-1_per_GPa": 5.0, "kinetic_energy_and_motion": "Al 70%, S 30%; stretches Al–S"}], "bulk_modulus_GPa": 90, "percent_change_of_axes_for_1_percent_of_volume": {"a": 0.3, "c": 0.39}}, "measured": ["Measured on CuAlS2 (I-42d): bulk modulus 99 GPa (300 K, X-ray diffraction under pressure).", "Measured on CuAlS2 (chalcopyrite, I-42d): bulk modulus 94 GPa."], "structure": {"cell": {"a": 3.709, "c": 5.326}, "sites": [["Cu", "1a", 0, 0, 0], ["Al", "1c", 0.5, 0.5, 0.5], ["S", "2g", 0, 0.5, 0.2529]], "relaxed_in": "r²SCAN", "starting_structure": "a calculated one from the Open Quantum Materials Database"}, "ground_state": {"method": "r²SCAN", "program": "dft", "energy_above_hull_meV_per_atom": 13, "magnetic_order": "none"}, "notes_on_the_results": {"notes": ["A separate calculation of its harmonic spectrum, by frozen waves, found no imaginary mode at its own wavevectors.", "The remaining notes are on the crystal's structure and ground state.", "The crystal lies 13 meV per atom above another structure of this formula, a measured one (COD 9009930) in space group I-42d."]}, "run_times": {"this_property": ["r²SCAN relaxation in a fixed cell, 5 runs (4 atoms, 490 k-points): from 7 s (1 step) to 13 s (3 steps) on 4 vCPUs (AMD EPYC), summing to 51 s.", "r²SCAN DFPT Γ-point phonons with their ground state, 3 runs (4 atoms, 192 k-points): 28 to 29 s each on 4 vCPUs (Intel Xeon), summing to 86 s.", "Together these used 9.1 vCPU-minutes."]}}